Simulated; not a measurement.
{"formula": "RbCu2NiCl8", "space_group": "P-3", "property": "relaxed structure and formation energy", "method": {"name": "r²SCAN+U+rVV10 (U = 3 eV on Cu and 2.4 eV on Ni)", "program": "dft", "known_error": "On oxides, oxysalts and halides of mono- and divalent Cu in our tests, each left out of the fit of its elements' energies, it missed measured formation enthalpies by 0.02 eV per atom on average. Its competing phases and elements may have used any of our builds. Put on one zero, their energies agreed within 0.13 meV per atom in nine of ten, but about one magnetic run in fifty ended in another state."}, "notes": ["A learned potential took the relaxation's first steps, and DFT finished it. No distortion of lower symmetry was looked for, except any that an order of spins or orbitals brings, so the crystal may be unstable against one.", "The hull is built from a list of measured and predicted phases of these elements, in the same method. Most of those were relaxed by a learned potential and then loosely by DFT, which in a few left the potential's cell as it was.", "The energies of the metals with a U, and of O₂, F₂ and Cl₂, each have a shift that is fitted to measured formation enthalpies.", "The states at the Fermi level are averaged over about 0.1 eV.", "A label such as Cl1 counts that element's sites, in the structure's order.", "The formation energy is relative to bcc Rb, Cu's fitted energy, Ni's fitted energy and Cl₂'s fitted energy.", "Our list of phases has no other structure of this formula, so none was compared.", "r²SCAN+U+rVV10 can choose the wrong magnetic order, or give one to a crystal that really has none."], "caution": "Some of these results are doubtful; see the notes after them.", "structure": {"cell": {"a": 6.111, "c": 8.459}, "sites": [["Rb", "1a", 0, 0, 0], ["Cu", "2d", "1/3", "2/3", 0.286], ["Ni", "1b", 0, 0, 0.5], ["Cl", "2d", "1/3", "2/3", 0.0282], ["Cl", "6g", -0.0246, 0.3002, 0.3355]], "relaxed_in": "r²SCAN+U+rVV10 (U = 3 eV on Cu and 2.4 eV on Ni)", "before_relaxation": {"source": "a calculated one from the Alexandria database", "space_group": "P-3", "cell": {"a": 6.261, "c": 9.061}, "sites": [["Rb", "1a", 0, 0, 0], ["Cu", "2d", "1/3", "2/3", 0.2911], ["Ni", "1b", 0, 0, 0.5], ["Cl", "2d", "1/3", "2/3", 0.0479], ["Cl", "6g", 0.0028, 0.297, 0.3509]]}}, "values": {"formation_energy_eV_per_atom": -0.904, "energy_above_hull_meV_per_atom": 132, "band_gap_eV": 0.0, "states_at_fermi_level_per_eV_per_atom": 0.48, "unenhanced_sommerfeld_coefficient_mJ_per_K2_per_mol_of_atoms": 1.13, "density_g_per_cm3": 3.37, "volume_Å3_per_atom": 22.8, "magnetic_order": "ferrimagnetic", "kind_of_order_is_decided_in_this_method": true, "net_moment_μB_per_formula_unit": 1.0, "dimensions_of_bonding": 3, "is_polar": false, "nearest_neighbours_Å": {"Cu–Cl": 2.18, "Ni–Cl": 2.37, "Rb–Cl": 3.42}, "neighbours": {"Rb": "12 Cl (6 at 3.42 and 6 at 3.54 Å) [RbCl₁₂ cuboctahedron]", "Cu": "4 Cl (1 at 2.18 and 3 at 2.25 Å) [CuCl₄, with angles of 101 and 117°]", "Ni": "6 Cl at 2.37 Å [NiCl₆ octahedron]", "Cl1": "1 Cu at 2.18 Å and 3 Rb at 3.54 Å", "Cl2": "1 Cu at 2.25 Å, 1 Ni at 2.37 Å (Cu–Cl–Ni 118°) and 1 Rb at 3.42 Å"}, "shortest_distances_of_other_pairs_Å": {"Cu–Ni": 3.97}, "lowest_mixture_of_other_formulas": [{"formula": "CuCl2", "space_group": "C2/m", "share_of_atoms": 0.5, "formation_energy_eV_per_atom": -0.754, "structure_is_from": "the Materials Project"}, {"formula": "RbNiCl3", "space_group": "P6_3/mmc", "share_of_atoms": 0.208, "formation_energy_eV_per_atom": -1.567, "structure_is_from": "the Materials Project"}, {"formula": "RbCl3", "space_group": "Pnma", "share_of_atoms": 0.167, "formation_energy_eV_per_atom": -1.216, "structure_is_by_analogy": true}, {"formula": "NiCl2", "space_group": "R-3m", "share_of_atoms": 0.125, "formation_energy_eV_per_atom": -1.039, "structure_is_from": "the Materials Project"}], "energy_above_that_mixture_meV_per_atom": 132}, "notes_on_the_results": {"notes": ["Through its 4 Cl, Cu shares corners with 3 Ni. Through its 6 Cl, Ni shares corners with 6 Cu. That count leaves out Rb.", "Occupations of the d shells' natural orbitals, out of 1 for each spin, with U = 3 eV on Cu and 2.4 eV on Ni: Cu, majority 1.00 × 2, 0.99 × 3 and minority 1.00 × 2, 0.96 × 2, 0.51; Ni, majority 1.00 × 3, 0.96 × 2 and minority 1.00 × 3, 0.21 × 2.", "The electrons with a U may settle in several states, and this is the lowest that a search found in this cell.", "The crystal comes out as a metal with its U, which suits insulators: a U favours moments, and an order of charges or orbitals that would open a gap can be missed."]}, "run_times": {"relaxation_and_ground_state": ["The learned potential PET-OMat, first guess at the structure, which DFT may not use (12 atoms): 8 s on 4 vCPUs (AMD EPYC).", "r²SCAN+U+rVV10 single point, 6 runs (12 atoms): from 4 s (81 k-points, light settings) to 7 s (36 k-points, spin-polarised) on 4 vCPUs (AMD EPYC), summing to 33 s.", "r²SCAN+U+rVV10 single point, 19 runs (spin-polarised): from 5 s (12 atoms, 48 k-points, light settings) to 40 s (24 atoms, 50 k-points, light settings) on 16 vCPUs, summing to 4.7 min.", "r²SCAN+U+rVV10 search for the lowest filling of the orbitals, 2 runs (12 atoms, 12 k-points, spin-polarised, light settings): 9 to 42 s each on 4 vCPUs (AMD EPYC).", "r²SCAN+U+rVV10 relaxation, 4 runs (spin-polarised): from 9 s (12 atoms, 144 k-points, 2 steps) to 40 s (12 atoms, 144 k-points, 5 steps) on 16 vCPUs, summing to 89 s.", "r²SCAN+U+rVV10 single point with band energies, 2 runs (12 atoms, 384 k-points, spin-polarised): 25 s (bands at 187 k-points) and 28 s (bands at 46 k-points) on 16 vCPUs.", "Together these used 2.0 vCPU-hours."]}}